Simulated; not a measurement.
{"formula": "La4Ag3Sb8", "space_group": "I-42m", "property": "optical response and colour of a metal", "method": {"name": "r²SCAN+rVV10", "program": "dft", "known_error": "In our tests on 21 metals, its reflectance near 633 nm missed the measured one by 4 percentage points in the median, but by 19 to 28 in copper, TiN and AuAl₂, and in an earlier test by 38 in VN."}, "notes": ["The spectrum is that of independent particles, without local fields or spin–orbit coupling. The free electrons' damping isn't calculated, but taken as 0.1 eV. The transitions between bands are smeared by 0.1 eV, and their lifetimes, which would smooth peaks and dips, are left out.", "A reflectance is a flat surface's at normal incidence, and the colour is that of its mirror reflection in daylight. They and ε are means over polarisations. The film is free-standing and has that mean ε, and the sunlight is AM1.5G. The sphere is far smaller than the wavelength, and a value for a range is a mean over photon energy. The dip is the lowest clear local minimum from 390 to 750 nm, and its place is only rough.", "r²SCAN+rVV10 puts the filled d bands of Ag too high, so any transitions from them begin too low, in a true metal by some tenths of an eV. r²SCAN+rVV10 misplaces the f levels of La, so the transitions from or to them are unreliable.", "The lowest plasmon is taken as the first energy at which ε₁ rises through zero with an ε₂ under 2, or under 5 if that zero is sharp. The strongest peak of energy loss can lie far higher. Over 8 eV ε₁ often grazes zero, so the plasmon can be many eV wide, and another zero could have counted. Its energy hasn't been tested against measurement."], "values": {"unscreened_plasma_energy_of_free_electrons_eV": 4.23, "least_unscreened_plasma_energy_over_polarisations_eV": 2.15, "polarisation_of_plasmon_and_onset": "across c", "lowest_plasmon_eV": 13.64, "interband_onset_eV": null, "reflectance_percent": {"450 nm": 46, "550 nm": 42, "633 nm": 38, "650 nm": 38}, "permittivity_at_633_nm": {"ε1": 6.3, "ε2": 10}, "dip_in_reflectance": {"wavelength_nm": 690, "reflectance_percent": 37}, "interband_ε2": {"0.5 eV": 30, "0.75 eV": 24, "1 eV": 15, "1.25 eV": 10, "1.5 eV": 8.2, "2 eV": 10, "3 eV": 15, "5 eV": 7.5}, "colour_CIELAB": {"L*": 71, "a*": -2, "b*": -5, "C*": 5}, "sunlight_absorbed_by_an_opaque_piece_percent": 48, "daylight_through_a_10_nm_film_percent": 33, "width_of_hyperbolic_range_eV": 0.0, "absorption_of_a_small_sphere_in_water_um2_per_um3": {"400 to 700 nm": 14, "700 to 1350 nm": 9.5}, "mean_interband_ε2_from_800_to_2500_nm": 17}, "structure": {"cell": {"a": 6.272, "c": 21.104}, "sites": [["La", "8i", 0.2477, 0.2477, 0.1269], ["Ag", "2a", 0, 0, 0], ["Ag", "4c", 0, 0.5, 0], ["Sb", "4d", 0, 0.5, 0.25], ["Sb", "4e", 0, 0, 0.2504], ["Sb", "8i", 0.2446, 0.2446, 0.4193]], "relaxed_in": "r²SCAN+rVV10", "starting_structure": "a calculated one, made by putting other elements into a structure from the Materials Project or the Crystallography Open Database and relaxing it with the learned potential PET-OMat"}, "ground_state": {"method": "r²SCAN+rVV10", "program": "dft", "energy_above_hull_meV_per_atom": 41, "magnetic_order": "none"}, "notes_on_the_results": {"notes": ["The free electrons' plasma energy is 4.23 eV (5.0 across c and 2.2 along c). The plasmon is given for light polarised across c, where the crystal conducts best. That polarisation's ε₁ first rises through zero at 1.70 eV, but with an ε₂ of 8.3 that is too damped to count as a plasmon. The lowest zero that is sharp, or has little loss, is the plasmon at 13.64 eV.", "Up to 8 eV, the mean ε₂ of the transitions between bands has a local peak of 15 at 2.7 eV. For light polarised across c, the ε₂ of the transitions between bands is already over 1 at 0.3 eV, the lowest energy that is looked at, so no onset is given. A clear window, in which it stays under 1 just above the plasmon, is looked for only where the plasmon lies under 5 eV.", "Between 0.5 and 5 eV, a small sphere of it in water absorbs with its most prominent peak at 1.59 eV, where its cross-section for each volume is 17 μm² per μm³ and ε is −3.0 + 7.6i for the polarisation that absorbs most. By 5 eV that cross-section has risen further, to 68. The sphere's plasmon needs ε₁ near −3.5 and a small ε₂.", "From 0.49 eV to 1.70 eV, ε₁ is negative for one polarisation and positive for another, and that is the widest of several such stretches. But to count as hyperbolic it has to be larger in size than ε₂ in both, and no such range is 0.05 eV wide. Within that stretch it comes nearest at 1.51 eV, where ε is −5.7 + 7.9i across c and 7.1 + 10i along c."]}, "run_times": {"this_property": ["r²SCAN+rVV10 single point with independent-particle optics (15 atoms, 147 k-points, 273 bands, k·p interpolation between the k-points): 5.9 min on 4 vCPUs (Intel Xeon)."]}}